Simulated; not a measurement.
{"formula": "TlGdZnSe3", "space_group": "Cmcm", "property": "orbital make-up of the electronic states", "method": {"name": "r²SCAN+rVV10, with Löwdin's projections of the states", "program": "our DFT code", "known_error": "In our tests on 61 crystals, our DFT code and VASP agreed within 0.05 eV on a centre and 1 point on a share nine times in ten, but another choice of orbitals often changes a share by 10 to 60% of itself, and typically moves a centre by 0.1 eV, or by 0.3 for an early metal's d and 0.7 for a metal's p."}, "notes": ["Our DFT code projects the states on free atoms' orbitals, made orthogonal by Löwdin's method, and our own script averages over energy, so counts and shares are approximate.", "A shell's centre is the mean energy of the middle 80% of its filled states, over all its element's atoms, and its marks are the means around their 10% and 90% points. Its count includes its share of the bonds, so a formally empty shell has one too.", "In our tests against measurement (in arXiv:1505.05245 and arXiv:2007.11150), r²SCAN put the d states of Zn and Cd 1.6 to 3.2 eV too high.", "r²SCAN puts Gd's filled 4f states about 3 eV too high, and its empty ones too low.", "Energies are from the valence-band top, and states are counted down to −12 eV, or −17 for Tl 6s, Tl 6p, Gd 5d, Zn 3d and Se 4p. A shell may have gaps between its marks, so its centre is a mean and needn't be a level. Weight in a distant band can pull a mark far out, and the centre too.", "The shares of the highest filled and the lowest empty state are means over any states that are degenerate with them. Those within 0.3 eV can differ, since a flatter band nearby can outweigh that state.", "The rest of the states lies in shells that aren't named, such as most elements' outer s, or in no orbital, as between the atoms. Most metals' empty p shells aren't projected on, so their neighbours' counts and shares take in part of that weight.", "The d shell of Gd is wide enough to take in part of the neighbours' states, so its weight in the filled states can be too high.", "These states are calculated without spin–orbit coupling, which would split Gd 4f, Se 4p and Tl 6p.", "The remaining notes are on the crystal's structure and ground state.", "The gap in r²SCAN+rVV10 is typically 20 to 30% too narrow, by our tests.", "With spin–orbit coupling a gap in r²SCAN+rVV10 is usually too narrow, so it needn't be nearer the real one than the gap without.", "r²SCAN+rVV10 can choose the wrong magnetic order, or give one to a crystal that really has none."], "caution": "The crystal's structure or ground state is in some doubt; see the notes after the results.", "structure": {"cell": {"a": 4.111, "b": 14.351, "c": 10.936}, "sites": [["Tl", "4c", 0, 0.2512, 0.25], ["Gd", "4a", 0, 0, 0], ["Zn", "4c", 0, 0.5392, 0.25], ["Se", "4c", 0, 0.9347, 0.25], ["Se", "8f", 0, 0.3679, 0.5642]], "relaxed_in": "r²SCAN+rVV10", "starting_structure": "a calculated one from the Open Quantum Materials Database"}, "values": {"filled_shells": {"Tl 6s": {"electrons_per_atom": 1.9, "centre_eV": -4.29, "lower_mark_eV": -5.7, "upper_mark_eV": -1.0}, "Tl 6p": {"electrons_per_atom": 0.9, "centre_eV": null, "lower_mark_eV": null, "upper_mark_eV": -1.3}, "Gd 5d": {"electrons_per_atom": 1.9, "centre_eV": null, "lower_mark_eV": null, "upper_mark_eV": -1.2}, "Gd 4f": {"electrons_per_atom": 7.1, "centre_eV": -4.64, "lower_mark_eV": -4.7, "upper_mark_eV": -4.6}, "Zn 3d": {"electrons_per_atom": 10.0, "centre_eV": -6.74, "lower_mark_eV": -6.8, "upper_mark_eV": -6.5}, "Se 4p": {"electrons_per_atom": 4.7, "centre_eV": -2.08, "lower_mark_eV": -4.4, "upper_mark_eV": -0.8}}, "shares_within_0.3_eV_of_the_valence_band_top_percent": {"Se 4p": 76, "Tl 6s": 14, "Gd 4f": 3, "Gd 5d": 2, "Tl 6p": 1, "Zn 3d": 1, "the rest": 3}, "shares_within_0.3_eV_of_the_conduction_band_bottom_percent": {"Gd 4f": 87, "Gd 5d": 6, "Tl 6p": 2, "Se 4p": 2, "the rest": 3}, "shares_of_the_highest_filled_state_percent": {"Se 4p": 77, "Tl 6s": 15, "Gd 4f": 3, "Zn 3d": 1, "Gd 5d": 1, "the rest": 2}, "shares_of_the_lowest_empty_state_percent": {"Gd 4f": 46, "Tl 6p": 18, "Se 4p": 6, "Gd 5d": 1, "the rest": 28}}, "ground_state": {"method": "r²SCAN+rVV10", "program": "our DFT code", "energy_above_hull_meV_per_atom": 31, "magnetic_order": "antiferromagnetic"}, "notes_on_the_results": {"notes": ["Part of Tl 6p lies far down, among the s bands, which pull its lower mark down to −12.5 eV, and can pull its centre too, which comes out at −4.39 eV, so neither is given as a value.", "Part of Gd 5d lies far down, among the s bands, which pull its lower mark down to −11.6 eV, and can pull its centre too, which comes out at −3.36 eV, so neither is given as a value.", "The remaining notes are on the crystal's structure and ground state.", "The ground state's band edges weren't searched for again with spin–orbit coupling, so its gap with that may be too wide."]}, "run_times": {"this_property": ["Our DFT code, r²SCAN+rVV10 single point with density of states (24 atoms, 48 k-points, 280-point k-mesh for the density of states, spin-polarised): 4.3 min on 16 vCPUs (Intel Xeon)."]}}